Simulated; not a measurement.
{"formula": "Na2Ca3BiO6", "space_group": "C2/m", "property": "magnetic ground state among collinear orders", "method": {"name": "r²SCAN", "program": "dft", "known_error": "On insulators without a U in our tests, it told rightly whether a magnet has a net moment or is an antiferromagnet in 124 of 135, missed measured ordered moments by 0.4 μB on average, and gave an order to 9 of 22 that really have none. Its competing phases and elements may have used any of our builds. Put on one zero, their energies agreed within 0.13 meV per atom in nine of ten, but about one magnetic run in fifty ended in another state."}, "notes": ["The moments are spins alone, and a site's is that within a sphere whose radius is about 0.4 of its atom's shortest bond.", "A label such as O1 counts that element's sites, in the structure's order.", "The values leave out spin–orbit coupling."], "caution": "Some of these results are doubtful; see the notes after them.", "values": {"magnetic_order": "antiferromagnetic", "kind_of_order_is_decided_in_this_method": true, "net_moment_μB_per_formula_unit": 0.0, "site_moments_μB": {"Bi": [0.11, -0.11], "O1": [0.13, -0.13], "O2": [0.11, -0.11]}, "list_of_orders": [{"order": "the ground state's order (spins opposed in all of the O1–O1 pairs at 3.19 Å, none of the O2–O2 pairs at 3.35 Å and all at 3.37 Å)", "energy_meV_per_magnetic_atom": -2.3}, {"order": "spins opposed in none of the O1–O1 pairs at 3.19 Å, none of the O2–O2 pairs at 3.35 Å and 3/4 at 3.37 Å", "energy_meV_per_magnetic_atom": -1.9}, {"order": "spins opposed in all of the O1–O1 pairs at 3.19 Å, none of the O2–O2 pairs at 3.35 Å and half at 3.37 Å", "energy_meV_per_magnetic_atom": -1.4}, {"order": "parallel spins", "energy_meV_per_magnetic_atom": 0}]}, "structure": {"cell": {"a": 5.891, "b": 10.172, "c": 5.788, "beta": 109.79}, "sites": [["Na", "4g", 0, 0.1659, 0], ["Ca", "2c", 0, 0, 0.5], ["Ca", "4h", 0, 0.3283, 0.5], ["Bi", "2b", 0, 0.5, 0], ["O", "4i", 0.2735, 0, 0.2524], ["O", "8j", 0.2425, 0.343, 0.2563]], "relaxed_in": "r²SCAN", "starting_structure": "a calculated one from the Alexandria database"}, "ground_state": {"method": "r²SCAN", "program": "dft", "energy_above_hull_meV_per_atom": 51}, "notes_on_the_results": {"notes": ["By their coarse meshes of k-points, the list's energies can be several meV off.", "Spins are parallel out to 2.31 Å, and opposed in all of the O1–O1 pairs at 3.19 Å and in none of the O2–O2 pairs at 3.20 Å. Each spin is spread over several atoms or lies between them. The spin density's absolute value adds up to 1.02 μB per formula unit, and the moments within atomic spheres, without their signs, to 0.80. The state that counts as parallel spins has a net moment of 0.95 μB per formula unit.", "This is the lowest state found from 11 collinear starts. The list's distances and energies, per Bi or O atom, are from rougher runs with fewer k-points, on the structure relaxed from parallel spins. With the full k-points, and relaxed only where that promised a gain, this state lies 2.5 meV per Bi or O atom below parallel spins. Relaxing this order promised next to no gain, so its structure is the one to which the parallel start relaxed. The list leaves out the starts that lost their opposed spins, or that were compared only on other k-points, and some higher states. In the list, the state at 0 is a metal.", "In r²SCAN, a gap as narrow as this crystal's is often half the real one, or less.", "By the formula's charges, its Bi has a partly filled s shell, so in the real crystal those ions may split into two valences, and have no moments. In our tests the lowest forms of BaBiO₃, SrBiO₃ and BiO₂ had two Bi sites and no moments."]}}